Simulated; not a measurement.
{"formula": "Sc4AuGa3", "space_group": "Pmm2", "property": "electric field gradients and quadrupole couplings", "method": {"name": "r²SCAN", "program": "dft", "known_error": "These runs use the DFT code's usual PAW data, as the ground state did."}, "notes": ["The gradients are for atoms at rest. Vzz is the tensor's principal value of largest size. A coupling is the size of eQVzz/h, for the isotope's tabulated quadrupole moment Q (Stone, IAEA, INDC(NDS)-0833, 2021). A site's number counts its element's sites in the structure's order.", "Spin–orbit coupling is left out, which can move the gradients at and beside Au. In our tests it moved some heavy elements' by next to nothing, and Bi's in Bi₂Se₃ by over half.", "The gradients are those of the magnetic state, whose order, uneven filling of the orbitals or slight distortion can give a site a gradient or an asymmetry that the structure's symmetry forbids. Where it makes a site's atoms differ, the largest is given. An NQR line leaves out the hyperfine field of that order, which would split it."], "caution": "Some of these results are doubtful; see the notes after them.", "values": {"sites": {"Sc1": {"Vzz_1e21_V_per_m2": -1.87, "asymmetry": 0.64, "isotope": "45Sc", "quadrupole_coupling_size_MHz": 9.95, "highest_NQR_line_MHz": 2.04}, "Sc2": {"Vzz_1e21_V_per_m2": -1.38, "asymmetry": 0.62, "isotope": "45Sc", "quadrupole_coupling_size_MHz": 7.33, "highest_NQR_line_MHz": 1.51}, "Sc3": {"Vzz_1e21_V_per_m2": -0.89, "asymmetry": 0.35, "isotope": "45Sc", "quadrupole_coupling_size_MHz": 4.74, "highest_NQR_line_MHz": 1.0}, "Sc4": {"Vzz_1e21_V_per_m2": -1.41, "asymmetry": 0.69, "isotope": "45Sc", "quadrupole_coupling_size_MHz": 7.49, "highest_NQR_line_MHz": 1.52}, "Au": {"Vzz_1e21_V_per_m2": 24.0, "asymmetry": 0.32, "Vzz_axis": "along a", "isotope": "197Au", "quadrupole_coupling_size_MHz": 318, "highest_NQR_line_MHz": 162}, "Ga1": {"Vzz_1e21_V_per_m2": 5.72, "asymmetry": 0.15, "isotope": "69Ga", "quadrupole_coupling_size_MHz": 23.7, "highest_NQR_line_MHz": 11.9}, "Ga2": {"Vzz_1e21_V_per_m2": 2.92, "asymmetry": 0.86, "isotope": "69Ga", "quadrupole_coupling_size_MHz": 12.1, "highest_NQR_line_MHz": 6.74}, "Ga3": {"Vzz_1e21_V_per_m2": 2.69, "asymmetry": 0.99, "isotope": "69Ga", "quadrupole_coupling_size_MHz": 11.1, "highest_NQR_line_MHz": 6.4}}}, "structure": {"cell": {"a": 3.624, "b": 4.158, "c": 10.488}, "sites": [["Sc", "1a", 0, 0, 0], ["Sc", "1b", 0, 0.5, 0.2957], ["Sc", "1c", 0.5, 0, 0.5052], ["Sc", "1d", 0.5, 0.5, 0.7921], ["Au", "1a", 0, 0, 0.7307], ["Ga", "1b", 0, 0.5, 0.5634], ["Ga", "1c", 0.5, 0, 0.2257], ["Ga", "1d", 0.5, 0.5, 0.0708]], "relaxed_in": "r²SCAN", "starting_structure": "a calculated one from the Alexandria database"}, "ground_state": {"method": "r²SCAN", "program": "dft", "energy_above_hull_meV_per_atom": 17, "magnetic_order": "ferromagnetic", "kind_of_order_is_decided_in_this_method": false}, "notes_on_the_results": {"notes": ["By Löwdin's projections in the DFT code, Au's d orbitals hold 9.52 electrons, and dxy + dx²−y² − (dxz + dyz)/2 − dz² is −0.04, with z along the axis of Vzz. These counts move charge from anions to cations, so they compare only between sites with like neighbours, and to about 0.03 electron. A positive imbalance makes Vzz more positive, but uneven p orbitals, which aren't counted, often outweigh it.", "The gradient at Au is less sure than the known error says. Those of linear gold(I) were 11 to 38% too small, and those of square-planar gold(III) up to 1.9 mm/s off, most of all where the measured one is near zero.", "At Sc1, Sc2, Sc3, Sc4, Ga1, Ga2 and Ga3, a coarser mesh of k-points may change the gradient by up to a quarter, or by 0.04 × 10²¹ V/m² where it is small.", "Where the asymmetry is near 1, Vzz's sign and axis say little.", "The remaining notes are on the crystal's structure and ground state.", "The magnetic order is undecided, since the lowest states are too close to rank with confidence. DFT often gives a metal weak moments that the real one lacks, so this one's may not be real."]}, "run_times": {"this_property": ["r²SCAN single point with electric field gradients (8 atoms, 2,520 k-points, spin-polarised): 5.5 min on 16 vCPUs (Intel Xeon).", "r²SCAN single point with electric field gradients on a coarser k-mesh as a check (8 atoms, 1,144 k-points, spin-polarised): 8.6 min on 4 vCPUs (Intel Xeon).", "r²SCAN single point (8 atoms, 560 k-points, spin-polarised): 29 s on 16 vCPUs (AMD EPYC).", "Together these used 2.2 vCPU-hours."]}}